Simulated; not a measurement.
{"formula": "Li3PO4", "space_group": "Pmn2_1", "property": "point defect", "of": {"defect": "Na on Li's site", "site": ["Li", "2a", 0, 0.1581, 0]}, "method": {"name": "HSE06 supercell at one k-point, with the atoms held where r²SCAN left them after a search in PBEsol, and corrected for its size", "program": "VASP 6.6.1, with our DFT code for the band gap and the permittivities, and pydefect 0.10.1 for the correction"}, "notes": ["An electron that might trap itself beside it wasn't sought.", "The remaining notes are on the crystal's structure and ground state.", "The gap in r²SCAN is typically 20 to 30% too narrow, by our tests."], "caution": "Some of these results are doubtful; see the notes after them.", "values": {"stable_charges": null, "transition_levels": null}, "structure": {"cell": {"a": 6.086, "b": 5.213, "c": 4.83}, "sites": [["Li", "2a", 0, 0.1581, 0], ["Li", "4b", 0.2473, 0.3272, 0.5009], ["P", "2a", 0, 0.8254, 0.509], ["O", "2a", 0, 0.1065, 0.4072], ["O", "2a", 0, 0.8198, 0.8285], ["O", "4b", 0.2082, 0.6865, 0.4026]], "relaxed_in": "r²SCAN", "starting_structure": "a measured one from the Crystallography Open Database"}, "ground_state": {"method": "r²SCAN", "program": "our DFT code", "energy_above_hull_meV_per_atom": 0, "magnetic_order": "none"}, "notes_on_the_results": {"notes": ["Charges from +2 to −2 were calculated, in a supercell of 128 atoms whose images lie 11.4 Å apart. There, at one mean-value k-point, away from Γ, VASP relaxed 16 defect structures with PBEsol, and then, with r²SCAN, the best at each charge that the defect held. A relaxation stops, often at its first step in the second functional, once it is predicted to gain under 4 meV more in the first or 8 meV in the second, and that gain is counted. One that runs out of steps may have up to 50 meV left. The size correction (after Kumagai and Oba) uses a static permittivity of 5.0 to 5.7 by axis. Of two sites it is on the one that is lowest at a charge of 0, by 0.27 eV in PBEsol. Its other charges were started only there, and on another site its levels may differ.", "VASP then ran HSE06 on two of the defect's structures and on the perfect cell, with the atoms held. Those are the states that were stable in r²SCAN or might become so, and the hybrid hasn't tested any other charge. The valence-band top is the perfect cell's highest level, moved by r²SCAN's step from its k-point to the true top, and the gap of 8.0 eV is HSE06's by our DFT code.", "Its levels in HSE06 aren't settled, since the study in r²SCAN, with self-interaction taken out, traps a hole on it, and the hybrid binds it less than that study does, and by under 0.6 eV if at all, on a structure from that study.", "Counting from the valence-band top, the study from r²SCAN's energies, in the same gap, has (+1/0) at 1.01 eV. That study's energy at a charge of +1 isn't plain r²SCAN's, whose self-interaction tends to spread a carrier. The trapped hole's energy is taken from its orbital, as calculated in the same structure without that carrier. Not all of that study's levels are settled.", "These further numbers aren't settled. By HSE06's own states, at +1 and 0, (+1/0) lies 0.15 eV inside the valence band, and the charge is 0 throughout the gap. The energy of so spread a hole depends on the cell. At its one k-point, the perfect crystal's highest filled level lies 0.07 eV below the valence-band top, and the hole gains up to 0.11 eV by exchange with itself."], "on_the_method": {"known_error": "This sort of defect wasn't checked systematically, but donors' levels deeper than 0.1 eV were 0.3 eV from measured ones on average, and anion vacancies' 0.5 eV."}}, "run_times": {"this_property": ["Our DFT code, r²SCAN single point (16 atoms, 72 k-points): 5 s on 4 vCPUs (AMD EPYC 9R45).", "Our DFT code, HSE06 single point with band energies (16 atoms, 36 k-points, bands at 4 k-points): 35 s on 16 vCPUs (AMD EPYC).", "Our DFT code, r²SCAN single point with band energies (16 atoms, 108 k-points, bands at 4 k-points): 9 s on 4 vCPUs (AMD EPYC).", "Our DFT code, r²SCAN DFPT Γ-point phonons, permittivity and Born charges with their ground state (16 atoms, 72 k-points, further k-points of its own for the field's response): 23 s on 16 vCPUs (AMD EPYC).", "pydefect, finite-size charge corrections, 18 runs: 1 to 4 s each on 4 vCPUs, summing to 42 s.", "Its runs, timed or not, include those on the perfect crystal, and the semilocal search for the defect's structures."]}}